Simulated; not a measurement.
{"formula": "Nb6Zn7", "space_group": "R-3m", "property": "surface energy and work function", "of": {"face": "(1 0 -1 1)", "terminations": ["half a plane of Nb, with 2 Zn at 0.31 Å beneath it as cut", "half a plane of Nb, with Nb at 0.80 Å and Zn at 1.07 Å beneath it as cut"]}, "method": {"name": "r²SCAN on a slab", "program": "dft", "known_error": "In our r²SCAN tests, work functions were 0.2 eV too low on average and up to 0.7 (37 faces of 16 crystals), and five elements' mean surface energies within 21% of measurement; compounds' are untested."}, "notes": ["The surface stress is rough: in our test on one face of a metal, it went from 0.8 to 1.9 N/m with the mesh and the thickness.", "The cut leaves half of one plane on each side, and a face that ends in a whole plane can have very different values.", "The slab's two sides differ, so its energy and stress are their means, and any pair of numbers is in the order of the terminations.", "The slab is bare and stoichiometric. A learned potential (PET-OMat) chose its cut and starting positions, from which r²SCAN relaxed it, with its middle held. A reconstruction may have been missed, and no other thickness was tried."], "structure": {"cell": {"a": 5.049, "c": 27.27}, "sites": [["Nb", "6c", 0, 0, 0.1648], ["Nb", "6c", 0, 0, 0.3508], ["Nb", "6c", 0, 0, 0.4554], ["Zn", "3a", 0, 0, 0], ["Zn", "18h", 0.1641, 0.8359, 0.7419]], "relaxed_in": "r²SCAN", "starting_structure": "a calculated one from the Materials Project", "slab": {"atoms": 78, "thickness_A": 13.0, "surface_cell": {"a": 9.55, "b": 10.1, "gamma": 74.7}}}, "values": {"mean_surface_energy_J_per_m2": 2.21, "work_function_eV": [4.42, 3.93], "mean_tensile_surface_stress_averaged_over_directions_N_per_m": 1.8, "outer_atoms_move_out_from_slab_middle_A": [{"Nb": -0.41}, {"Nb": -0.36}]}, "ground_state": {"method": "r²SCAN", "program": "dft", "energy_above_hull_meV_per_atom": 0, "magnetic_order": "none"}, "notes_on_the_results": {"notes": ["The cut breaks 34.4 Nb–Zn (2.83 to 2.98 Å), 16.1 Nb–Nb (2.92 to 3.18 Å) and 10.8 Zn–Zn (2.49 to 2.56 Å) bonds per nm², for the two new faces together.", "Another cut of this face gives 2.19 J/m², as the mean of its two sides.", "Another cut of this face gives 2.22 J/m²."]}, "run_times": {"this_property": ["The learned potential PET-OMat, first guess at the structure, which DFT may not use (13 atoms): 11 s on 4 vCPUs (Intel Xeon).", "The learned potential PET-OMat, screening and relaxations of candidate slabs, 3 runs (at most 112 atoms): from 57 s (1 face) to 3.9 min (13 faces) on 16 vCPUs, summing to 6.2 min.", "r²SCAN relaxation in a fixed cell (26 atoms, 64 k-points, cell with vacuum, 6 steps): 48 s on 4 vCPUs (Intel Xeon 6975P-C).", "r²SCAN relaxation in a fixed cell, 4 runs (cell with vacuum): from 54 s (39 atoms, 32 k-points, 6 steps) to 4.8 min (78 atoms, 16 k-points, 8 steps) on 16 vCPUs (AMD EPYC), summing to 9.4 min.", "r²SCAN single point, 4 runs: from 45 s (26 atoms, 121 k-points, cell with vacuum) to 3.1 min (13 atoms, 1,056 k-points) on 4 vCPUs, summing to 6.3 min.", "r²SCAN single point, 5 runs: from 33 s (39 atoms, 66 k-points, cell with vacuum) to 3.9 min (78 atoms, 36 k-points, cell with vacuum) on 16 vCPUs, summing to 10 min.", "Together these used 7.4 vCPU-hours.", "These runs were for 5 cuts of its faces together."]}}